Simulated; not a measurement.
{"formula": "In3Ga4Sn2", "space_group": "P-1", "property": "plasma frequency and Fermi velocity", "method": {"name": "r²SCAN", "program": "The DFT code and BoltzTraP2 26.3.1", "known_error": "In our tests on 28 metals, its plasma frequencies missed the measured ones by 13% in the median and were mostly too high, most of all in the magnets Fe and FeSn, at 1.7 and 2.6 times the measured."}, "notes": ["BoltzTraP2 interpolated the bands from 11486 irreducible k-points. The sums over the Fermi surface are at 300 K, without spin–orbit coupling. The plasma frequency is Drude's, unscreened. All electrons are taken to have one mean free path λ, which isn't calculated. Correlations that make electrons heavier are left out.", "The remaining notes are on the crystal's structure and ground state.", "r²SCAN puts grey tin, the reference for Sn, about 0.1 eV per atom too far below white tin, the metal (against the real difference in Mehl et al., arXiv:2010.07168). So a metal's formation energy can be about 0.1 eV too high for each Sn atom, as our fit to measured intermetallics also finds, with a wide scatter. That changes its energy above the hull only where elemental Sn is a competing phase."], "caution": "The crystal's structure or ground state is in some doubt; see the notes after the results.", "values": {"plasma_frequency_eV": 6.27, "rms_fermi_velocity_1e5_m_per_s": 9.72, "resistivity_times_mean_free_path_1e-16_ohm_m2": 13.1, "lowest_plasma_frequency_eV": 5.07, "highest_plasma_frequency_eV": 7.55, "resistivity_times_mean_free_path_along_best_axis_1e-16_ohm_m2": 9.53, "resistivity_times_mean_free_path_along_worst_axis_1e-16_ohm_m2": 18.8}, "structure": {"cell": {"a": 5.126, "b": 6.464, "c": 8.244, "alpha": 113.73, "beta": 99.34, "gamma": 111.81}, "sites": [["In", "1a", 0, 0, 0], ["In", "2i", 0.455, 1.0206, 0.783], ["Ga", "2i", 0.1325, 0.2454, 0.581], ["Ga", "2i", 0.194, 0.423, 0.938], ["Sn", "2i", 0.2463, 0.5214, 0.3699]], "relaxed_in": "r²SCAN", "starting_structure": "a calculated one from the Alexandria database"}, "ground_state": {"method": "r²SCAN", "program": "dft", "energy_above_hull_meV_per_atom": 101, "magnetic_order": "none"}, "notes_on_the_results": {"notes": ["The plasma frequency is 7.55 eV at 32° from the normal to the bc plane, 5.93 at 11° from [011] and 5.07 at 16° from [110], with a root mean square of 6.27. On their own k-mesh, these sums have 0.38 states per eV and atom at the Fermi level.", "The resistivity times λ is 9.53 × 10⁻¹⁶ Ω m² at 32° from the normal to the bc plane, 14.0 at 12° from [011] and 18.8 at 16° from [11−1], with a harmonic mean of 13.1.", "The remaining notes are on the crystal's structure and ground state.", "The crystal's relaxation moved far from the starting structure.", "Started from a learned potential's guess instead, DFT relaxes the crystal into another form, with space group P-1 and 23.32 Å³ per atom, which is 4 meV per atom lower."]}, "run_times": {"this_property": ["r²SCAN single point with band energies, 14 runs (9 atoms, 240 k-points): from 13 s (bands at 190 k-points) to 52 s (bands at 2,297 k-points) on 16 vCPUs (AMD EPYC), summing to 7.4 min.", "BoltzTraP2, band interpolation and Boltzmann transport, 3 runs (9 atoms, 6 bands): from 11 s (190 irreducible k-points) to 23 s (1,388 irreducible k-points) on 4 vCPUs (AMD EPYC), summing to 49 s.", "BoltzTraP2, band interpolation and Boltzmann transport, 2 runs (9 atoms, 6 bands): 35 s (4,002 irreducible k-points) and 6.9 min (11,486 irreducible k-points) on 32 vCPUs (AMD EPYC).", "Together these used 6.0 vCPU-hours."]}}